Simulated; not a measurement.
{"formula": "CsBrF6", "space_group": "R-3", "property": "surface energy and band edges", "of": {"face": "(1 0 -1 1)", "termination": "half a plane of Cs, with F at 1.04 Å beneath it as cut"}, "method": {"name": "r²SCAN on a slab", "program": "dft"}, "notes": ["The cut leaves half of one plane on each side, and a face that ends in a whole plane can have very different values.", "The cut breaks 21.7 Cs–F (3.13 to 3.28 Å) bonds per nm², for the two new faces together.", "The slab is bare and stoichiometric. A learned potential (PET-OMat) chose its cut and starting positions, from which r²SCAN relaxed it.", "The remaining notes are on the crystal's structure and ground state.", "The gap of a halide in r²SCAN is typically 25 to 35% too narrow, by our tests."], "caution": "Some of these results are doubtful; see the notes after them.", "structure": {"cell": {"a": 7.886, "c": 8.006}, "sites": [["Cs", "3a", 0, 0, 0], ["Br", "3b", 0, 0, 0.5], ["F", "18f", 0.0521, 0.2139, 0.6377]], "relaxed_in": "r²SCAN", "starting_structure": "a measured one from the Crystallography Open Database", "slab": {"atoms": 48, "thickness_A": 15.6, "surface_cell": {"a": 7.02, "b": 7.89, "gamma": 90.0}}}, "values": {"surface_energy_J_per_m2": null, "ionisation_energy_eV": null, "electron_affinity_eV": null}, "ground_state": {"method": "r²SCAN", "program": "dft", "energy_above_hull_meV_per_atom": 0, "magnetic_order": "none"}, "notes_on_the_results": {"notes": ["More than 3.5 Å below the face, neighbouring atoms move 0.5 Å against each other as the slab relaxes, so it may no longer be a piece of this crystal. So its figures are unreliable, and none is given as a value."], "on_the_method": {"known_error": "None applies, since it gives no value."}}, "run_times": {"this_property": ["The learned potential PET-OMat, first guess at the structure, which DFT may not use (8 atoms): 9 s on 4 vCPUs (Intel Xeon).", "The learned potential PET-OMat, screening and relaxations of candidate slabs, 3 runs (at most 128 atoms): from 97 s (1 face) to 8.4 min (14 faces) on 16 vCPUs, summing to 12 min.", "r²SCAN relaxation in a fixed cell, 4 runs (cell with vacuum): from 13 s (24 atoms, 12 k-points, 5 steps) to 2.6 min (88 atoms, 4 k-points, 8 steps) on 16 vCPUs, summing to 4.0 min.", "r²SCAN relaxation in a fixed cell (56 atoms, 4 k-points, cell with vacuum, 7 steps): 2.2 min on 4 vCPUs (Intel Xeon 6975P-C).", "r²SCAN single point, 5 runs: from 10 s (8 atoms, 84 k-points) to 43 s (8 atoms, 102 k-points) on 4 vCPUs, summing to 2.0 min.", "r²SCAN single point, 5 runs (cell with vacuum): from 15 s (56 atoms, 2 k-points) to 61 s (88 atoms, 6 k-points) on 16 vCPUs, summing to 2.6 min.", "r²SCAN single point with band energies, 2 runs (cell with vacuum): 52 s (40 atoms, 12 k-points, bands at 29 k-points) and 1.7 min (88 atoms, 6 k-points, bands at 17 k-points) on 16 vCPUs (Intel Xeon).", "r²SCAN single point with band energies (8 atoms, 54 k-points, bands at 1 k-point): 6 s on 4 vCPUs (Intel Xeon).", "HSE06 single point with band energies (8 atoms, 54 k-points, bands at 1 k-point): 9 s on 16 vCPUs (Intel Xeon).", "HSE06 single point, 2 runs (cell with vacuum): 11 s (24 atoms, 6 k-points) and 86 s (56 atoms, 2 k-points) on 16 vCPUs.", "Together these used 6.5 vCPU-hours.", "These runs were for 3 cuts of its faces together."]}}